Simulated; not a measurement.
{"material": "amorphous B₀.₅Si₀.₅O₀.₃₉N₀.₉₁ on InGaAs₂", "family": "amorphous insulators on silicon, germanium and other cubic channels", "design": {"channel": "InGaAs2", "host": "Si", "guest": "B", "share": 0.5, "nitrogen": 0.7}, "what": "one periodic stack of amorphous B₀.₅Si₀.₅O₀.₃₉N₀.₉₁ and InGaAs₂(001), with two interfaces", "formula": "Ga24In24As40B42N82O36Si42", "method": "A stack is periodic, with two abrupt interfaces on InGaAs₂(001), and has no native oxide, interlayer, hydrogen or fixed charge. Both of the channel's faces end in Ga and In. The insulator has just enough extra anions to take the electrons of the faces' cut bonds. The channel is an unstrained, ordered cell of eight atoms, and not a random alloy. The insulator was melted and quenched between the faces by the learned potential PET-MAD, with every mass set to 25 u, under restraints that keep the channel whole, its back bonds free of anions, the anions apart and the film unpolarised. Then r²SCAN relaxed it for up to about eight steps at one k-point, with the channel's inner planes held, and lined up the two sides by the potentials at their atoms. The insulator's edges are medians over 4 cells of the glass alone, which PET-MAD quenched and r²SCAN relaxed. They are from PBE0 with 1/ε∞ of exact exchange, in one snapshot of PET-MAD's zero-point and 300 K vibrations. The channel's edges are HSE06's at r²SCAN's lattice, with the valence edge raised as spin–orbit coupling raises r²SCAN's. The code is our DFT code, but for the channel's lattice and spin–orbit shift and the glass's ε∞, which are VASP's.", "check_against_measurements": {"summary": "This method failed its check, against internal photoemission from one group on 12 channels and photoemission from seven groups on silicon. Between channels, a change in the insulator's conduction edge over the channel's valence edge was 0.68 eV off (root mean square), where 0.5 was allowed and predicting no change gives 0.70. A change of insulator was 0.69 eV off for electrons, against 0.64, and 0.87 for holes, against 0.92. Without silica, both were about twice as far off as predicting no change. Against internal photoemission, the conduction edges of insulators other than silica lay 0.5 eV too low on silicon, on average, and 0.5 eV too high on germanium. Barriers for holes were 0.7 eV too high on average, and Al₂O₃'s and HfO₂'s on silicon 0.9 to 2.3 eV too high. Nine of the alloy channels weren't compared, SiGe among them. The channel's gap, which the barrier for electrons subtracts, is unchecked, as are the density, the permittivity and the bonds.", "properties": {}}, "caveats": ["The potential feels no long-range field, and it sets where the ions near the interface end up, and so the interface's dipole. Melting eight pairs again in r²SCAN moved their mean barriers by up to 0.7 eV, and the standard errors leave that out.", "A stack has a gap if r²SCAN gives it over 0.3 eV at its one k-point. The others are averaged in, and the mean is unsound if they are the majority.", "By our own rule, a cell is partly crystallised if its cations' strongest Bragg peak is over half a perfect crystal's. Glassy ones have 0.15 to 0.4 of it, and some lie between.", "The hybrid's gaps of these glasses can miss those of real films by about 2 eV either way. Silica's is 9.9 eV against a measured 8.9 (Afanas'ev and Stesmans, 2000)."], "this_stack": {"electron_barrier_ev": null, "hole_barrier_ev": null, "r2scan_gap_at_one_k_point_ev": 0.034}, "mean_of_all_stacks": {"electron_barrier_ev": null, "hole_barrier_ev": null, "percent_with_a_gap": 20.0}, "partly_crystallised": false, "strongest_bragg_peak_of_the_cations": 0.167, "mean_atom_of_the_channel_faces": {"bonds_to_insulator_anions": 1.812, "bonds_to_insulator_cations": 0.188, "bonds_along_the_face": 0.0, "share_with_under_four_bonds": 0.25}, "largest_force_left_ev_angstrom": 0.133, "quench_ps": 13.8, "structure_from_learned_potential": {"lattice_angstrom": [[11.782, 0.0, 0.0], [0.0, 11.782, 0.0], [0.0, 0.0, 35.431]], "sites_fractional": [["Ga", 0.0222, 0.996, 0.4197], ["In", 0.2267, 0.2349, 0.4056], ["Ga", 0.0272, 0.5669, 0.4111], ["In", 0.2372, 0.7561, 0.4105], ["Ga", 0.5286, 0.0324, 0.4073], ["In", 0.7488, 0.2478, 0.4004], ["Ga", 0.548, 0.5629, 0.4137], ["In", 0.787, 0.7747, 0.4217], ["As", 0.1094, 0.3976, 0.3763], ["As", 0.3928, 0.1395, 0.3702], ["As", 0.1211, 0.8899, 0.3681], ["As", 0.3927, 0.638, 0.3749], ["As", 0.6136, 0.3958, 0.374], ["As", 0.9046, 0.1228, 0.3746], ["As", 0.6307, 0.879, 0.3772], ["As", 0.8848, 0.6441, 0.3711], ["Ga", 0.0031, 0.2581, 0.3322], ["In", 0.2621, 0.0094, 0.3298], ["Ga", 0.008, 0.7569, 0.3299], ["In", 0.2557, 0.505, 0.3325], ["Ga", 0.5073, 0.2603, 0.3303], ["In", 0.7562, 0.0052, 0.3325], ["Ga", 0.5077, 0.7603, 0.3325], ["In", 0.757, 0.5064, 0.3313], ["As", 0.1151, 0.125, 0.291], ["As", 0.385, 0.375, 0.291], ["As", 0.1151, 0.625, 0.291], ["As", 0.385, 0.875, 0.291], ["As", 0.6151, 0.125, 0.291], ["As", 0.885, 0.375, 0.291], ["As", 0.6151, 0.625, 0.291], ["As", 0.885, 0.875, 0.291], ["Ga", 0.0, 0.0, 0.2494], ["In", 0.25, 0.25, 0.2494], ["Ga", 0.0, 0.5, 0.2494], ["In", 0.25, 0.75, 0.2494], ["Ga", 0.5, 0.0, 0.2494], ["In", 0.75, 0.25, 0.2494], ["Ga", 0.5, 0.5, 0.2494], ["In", 0.75, 0.75, 0.2494], ["As", 0.1151, 0.375, 0.2078], ["As", 0.385, 0.125, 0.2078], ["As", 0.1151, 0.875, 0.2078], ["As", 0.385, 0.625, 0.2078], ["As", 0.6151, 0.375, 0.2078], ["As", 0.885, 0.125, 0.2078], ["As", 0.6151, 0.875, 0.2078], ["As", 0.885, 0.625, 0.2078], ["Ga", 0.0, 0.25, 0.1663], ["In", 0.25, 0.0, 0.1663], ["Ga", 0.0, 0.75, 0.1663], ["In", 0.25, 0.5, 0.1663], ["Ga", 0.5, 0.25, 0.1663], ["In", 0.75, 0.0, 0.1663], ["Ga", 0.5, 0.75, 0.1663], ["In", 0.75, 0.5, 0.1663], ["As", 0.1151, 0.125, 0.1247], ["As", 0.385, 0.375, 0.1247], ["As", 0.1151, 0.625, 0.1247], ["As", 0.385, 0.875, 0.1247], ["As", 0.6151, 0.125, 0.1247], ["As", 0.885, 0.375, 0.1247], ["As", 0.6151, 0.625, 0.1247], ["As", 0.885, 0.875, 0.1247], ["Ga", 0.9991, 0.0009, 0.0813], ["In", 0.2471, 0.2472, 0.0817], ["Ga", 0.9907, 0.4989, 0.0801], ["In", 0.2472, 0.7557, 0.085], ["Ga", 0.4951, 0.0036, 0.0822], ["In", 0.7603, 0.2459, 0.0812], ["Ga", 0.5078, 0.4979, 0.0854], ["In", 0.7512, 0.749, 0.0798], ["As", 0.11, 0.3682, 0.0399], ["As", 0.3666, 0.1081, 0.039], ["As", 0.1199, 0.8724, 0.0405], ["As", 0.3983, 0.636, 0.0465], ["As", 0.6197, 0.3804, 0.0446], ["As", 0.8951, 0.1215, 0.0359], ["As", 0.6204, 0.8925, 0.038], ["As", 0.8752, 0.6183, 0.0353], ["Ga", 0.0518, 0.2176, 0.9873], ["In", 0.2704, 0.9397, 0.9878], ["Ga", 0.0189, 0.7351, 0.9989], ["In", 0.2419, 0.5256, 0.013], ["Ga", 0.4823, 0.2585, 0.0102], ["In", 0.7082, 0.0586, 0.9933], ["Ga", 0.4825, 0.7771, 0.0044], ["In", 0.7376, 0.4842, 0.9866], ["Si", 0.4859, 0.6124, 0.8953], ["N", 0.9422, 0.2957, 0.6566], ["Si", 0.0203, 0.5205, 0.6202], ["N", 0.1223, 0.6268, 0.9812], ["O", 0.6623, 0.5112, 0.8365], ["Si", 0.4644, 0.8096, 0.7919], ["N", 0.6399, 0.4091, 0.6027], ["Si", 0.9958, 0.1542, 0.65], ["O", 0.6821, 0.3075, 0.6914], ["B", 0.3766, 0.7623, 0.4788], ["N", 0.8767, 0.4069, 0.521], ["N", 0.407, 0.7805, 0.746], ["Si", 0.5246, 0.4569, 0.7471], ["B", 0.4497, 0.8441, 0.6157], ["O", 0.2839, 0.3547, 0.7351], ["N", 0.0499, 0.5576, 0.9113], ["Si", 0.3717, 0.0023, 0.8119], ["N", 0.7819, 0.1395, 0.7906], ["B", 0.2794, 0.1537, 0.9443], ["B", 0.4322, 0.2258, 0.8473], ["B", 0.1567, 0.0684, 0.8159], ["B", 0.3736, 0.8216, 0.8673], ["B", 0.4397, 0.1155, 0.6986], ["O", 0.751, 0.794, 0.7604], ["B", 0.6065, 0.4866, 0.6313], ["N", 0.8362, 0.0302, 0.7296], ["N", 0.1639, 0.9189, 0.9395], ["B", 0.5697, 0.2724, 0.6989], ["Si", 0.5432, 0.3992, 0.4929], ["N", 0.3165, 0.6611, 0.4782], ["O", 0.5995, 0.9029, 0.7214], ["Si", 0.9356, 0.3522, 0.5593], ["B", 0.8081, 0.5835, 0.6413], ["Si", 0.0765, 0.9113, 0.592], ["N", 0.4514, 0.5069, 0.8621], ["Si", 0.9517, 0.0873, 0.5644], ["B", 0.716, 0.7563, 0.5305], ["N", 0.9681, 0.835, 0.9598], ["B", 0.8134, 0.0854, 0.7593], ["B", 0.3744, 0.2964, 0.721], ["Si", 0.1479, 0.4693, 0.5445], ["Si", 0.736, 0.4314, 0.6991], ["N", 0.1187, 0.8322, 0.4851], ["N", 0.3734, 0.3636, 0.9172], ["B", 0.8569, 0.9888, 0.6936], ["Si", 0.7387, 0.6833, 0.9194], ["N", 0.5346, 0.9204, 0.6375], ["N", 0.0433, 0.4373, 0.5789], ["Si", 0.2802, 0.3302, 0.6003], ["O", 0.544, 0.1631, 0.6888], ["Si", 0.9957, 0.3934, 0.6897], ["O", 0.3563, 0.1851, 0.7114], ["Si", 0.0305, 0.9731, 0.8641], ["O", 0.4347, 0.5602, 0.7454], ["B", 0.6242, 0.2164, 0.8715], ["N", 0.4927, 0.5277, 0.4699], ["O", 0.8877, 0.3749, 0.8993], ["Si", 0.8266, 0.898, 0.5801], ["Si", 0.3424, 0.4107, 0.873], ["B", 0.7275, 0.1237, 0.8212], ["O", 0.4873, 0.0517, 0.4604], ["Si", 0.6863, 0.0987, 0.5526], ["N", 0.4161, 0.8983, 0.5793], ["B", 0.0415, 0.9088, 0.9386], ["Si", 0.2217, 0.5262, 0.6645], ["B", 0.7194, 0.3178, 0.5908], ["O", 0.1353, 0.1601, 0.6521], ["N", 0.7337, 0.8855, 0.6174], ["N", 0.1858, 0.4599, 0.9418], ["N", 0.5319, 0.4006, 0.7883], ["B", 0.6565, 0.6012, 0.6952], ["Si", 0.5946, 0.1503, 0.4725], ["B", 0.6265, 0.9421, 0.6131], ["Si", 0.4656, 0.9156, 0.7332], ["B", 0.3618, 0.4234, 0.5344], ["O", 0.5415, 0.2809, 0.4695], ["N", 0.8106, 0.571, 0.9348], ["N", 0.3775, 0.3878, 0.9868], ["Si", 0.8926, 0.2996, 0.9385], ["N", 0.8415, 0.3135, 0.594], ["N", 0.697, 0.5376, 0.6592], ["B", 0.1509, 0.4869, 0.9034], ["N", 0.586, 0.7299, 0.8043], ["B", 0.1737, 0.1513, 0.4678], ["N", 0.3814, 0.8522, 0.8296], ["N", 0.9509, 0.8536, 0.6062], ["O", 0.3412, 0.3002, 0.8443], ["O", 0.2529, 0.9255, 0.5335], ["N", 0.4149, 0.0986, 0.8489], ["O", 0.147, 0.8947, 0.8714], ["O", 0.3584, 0.8639, 0.6448], ["N", 0.0277, 0.9705, 0.5478], ["Si", 0.6569, 0.648, 0.8409], ["B", 0.4099, 0.4108, 0.6335], ["B", 0.1697, 0.7004, 0.6116], ["Si", 0.6439, 0.2755, 0.9488], ["N", 0.5986, 0.41, 0.9502], ["Si", 0.3783, 0.6568, 0.7202], ["O", 0.669, 0.2317, 0.9059], ["O", 0.6428, 0.1329, 0.4277], ["B", 0.4955, 0.9638, 0.5592], ["N", 0.1505, 0.106, 0.505], ["Si", 0.1372, 0.2165, 0.5385], ["O", 0.7282, 0.7811, 0.9533], ["B", 0.7879, 0.8214, 0.6474], ["O", 0.988, 0.2171, 0.5438], ["B", 0.1442, 0.1222, 0.6115], ["O", 0.5546, 0.989, 0.8956], ["Si", 0.1649, 0.3292, 0.7587], ["O", 0.4564, 0.5735, 0.9385], ["N", 0.2032, 0.2258, 0.9605], ["O", 0.9541, 0.4071, 0.9614], ["O", 0.9331, 0.8929, 0.8424], ["Si", 0.275, 0.3522, 0.9533], ["O", 0.4749, 0.7251, 0.6093], ["N", 0.0911, 0.6773, 0.4444], ["N", 0.0819, 0.4834, 0.6632], ["Si", 0.2755, 0.9109, 0.5798], ["N", 0.012, 0.1119, 0.6053], ["N", 0.6694, 0.6406, 0.4366], ["Si", 0.1615, 0.6821, 0.491], ["B", 0.9119, 0.0625, 0.933], ["O", 0.8704, 0.44, 0.707], ["N", 0.4029, 0.8296, 0.9635], ["N", 0.8016, 0.8132, 0.5439], ["B", 0.7776, 0.4317, 0.5089], ["Si", 0.818, 0.8312, 0.8536], ["N", 0.3181, 0.4442, 0.4942], ["N", 0.3389, 0.9079, 0.8969], ["O", 0.441, 0.6803, 0.6803], ["N", 0.2817, 0.4339, 0.5643], ["N", 0.1451, 0.345, 0.5163], ["Si", 0.1325, 0.9589, 0.5154], ["N", 0.9803, 0.982, 0.9103], ["B", 0.9493, 0.7361, 0.6192], ["Si", 0.9252, 0.4935, 0.9229], ["O", 0.7758, 0.297, 0.9635], ["Si", 0.4614, 0.4371, 0.9489], ["O", 0.4721, 0.9989, 0.5223], ["B", 0.4554, 0.9657, 0.487], ["N", 0.5828, 0.179, 0.9767], ["O", 0.0672, 0.3423, 0.7242], ["N", 0.4744, 0.9576, 0.7793], ["N", 0.3651, 0.1039, 0.9293], ["N", 0.6669, 0.1113, 0.8534], ["Si", 0.7108, 0.8289, 0.7176], ["N", 0.2425, 0.2556, 0.4634], ["N", 0.6011, 0.9984, 0.5756], ["N", 0.1273, 0.5913, 0.5226], ["N", 0.5411, 0.2845, 0.853], ["N", 0.4838, 0.5088, 0.6357], ["B", 0.8826, 0.3617, 0.6294], ["N", 0.1805, 0.8012, 0.5898], ["N", 0.8067, 0.0072, 0.9448], ["N", 0.2486, 0.046, 0.7953], ["N", 0.9479, 0.8598, 0.4383], ["N", 0.6256, 0.6633, 0.8888], ["N", 0.0637, 0.0814, 0.8369], ["N", 0.8393, 0.7017, 0.6368], ["N", 0.0471, 0.6616, 0.6157], ["N", 0.4179, 0.9951, 0.6965], ["Si", 0.5367, 0.3284, 0.5784], ["N", 0.6773, 0.117, 0.5061], ["N", 0.8177, 0.0448, 0.5665], ["Si", 0.5492, 0.4263, 0.8327], ["B", 0.3891, 0.8151, 0.9247], ["N", 0.1873, 0.0038, 0.6032], ["N", 0.881, 0.4906, 0.6305], ["N", 0.2915, 0.4082, 0.6441], ["O", 0.8315, 0.7793, 0.8975], ["N", 0.6765, 0.462, 0.4934], ["N", 0.4266, 0.3112, 0.6084], ["B", 0.1121, 0.558, 0.95], ["N", 0.4798, 0.3849, 0.5365], ["Si", 0.4102, 0.642, 0.6373], ["O", 0.6693, 0.7123, 0.6961], ["B", 0.2346, 0.349, 0.4883], ["N", 0.6465, 0.516, 0.7242], ["B", 0.7041, 0.7562, 0.7929], ["O", 0.2603, 0.589, 0.7044], ["B", 0.2109, 0.9109, 0.9031], ["B", 0.3714, 0.5453, 0.4802], ["Si", 0.6289, 0.6031, 0.4811], ["O", 0.9203, 0.0537, 0.6689], ["N", 0.9577, 0.1752, 0.9426], ["B", 0.6441, 0.0025, 0.871], ["N", 0.8073, 0.8758, 0.6846], ["N", 0.1975, 0.2183, 0.5837], ["N", 0.1356, 0.0976, 0.4333], ["B", 0.4388, 0.9341, 0.6612], ["N", 0.259, 0.6306, 0.6304], ["N", 0.6335, 0.6978, 0.5139], ["Si", 0.4216, 0.0356, 0.893], ["N", 0.4164, 0.8611, 0.4718], ["N", 0.7764, 0.7217, 0.8255], ["B", 0.0368, 0.7979, 0.4562], ["N", 0.4863, 0.3464, 0.7151], ["N", 0.4064, 0.7343, 0.8935], ["N", 0.6505, 0.2348, 0.5721], ["O", 0.708, 0.9135, 0.859], ["Si", 0.8378, 0.8661, 0.9417], ["O", 0.2128, 0.4667, 0.8716]]}, "structure_after_r2scan": {"lattice_angstrom": [[11.782, 0.0, 0.0], [0.0, 11.782, 0.0], [0.0, 0.0, 35.431]], "sites_fractional": [["Ga", 0.0092, 0.9808, 0.4204], ["In", 0.2182, 0.2185, 0.408], ["Ga", 0.0215, 0.5534, 0.4101], ["In", 0.2323, 0.7518, 0.4135], ["Ga", 0.5182, 0.0192, 0.4078], ["In", 0.7384, 0.2369, 0.4041], ["Ga", 0.5376, 0.5501, 0.4162], ["In", 0.7763, 0.7579, 0.4246], ["As", 0.1096, 0.3869, 0.3767], ["As", 0.3875, 0.133, 0.371], ["As", 0.1149, 0.88, 0.3693], ["As", 0.3883, 0.6353, 0.3767], ["As", 0.6075, 0.3869, 0.3756], ["As", 0.8975, 0.119, 0.3761], ["As", 0.6267, 0.8695, 0.3783], ["As", 0.8785, 0.637, 0.3714], ["Ga", 0.9986, 0.2542, 0.3327], ["In", 0.2558, 0.0026, 0.3308], ["Ga", 0.0026, 0.7509, 0.3304], ["In", 0.2535, 0.5027, 0.3335], ["Ga", 0.5024, 0.2548, 0.3308], ["In", 0.7513, 0.0007, 0.3335], ["Ga", 0.5043, 0.7563, 0.3331], ["In", 0.7508, 0.4992, 0.3322], ["As", 0.1151, 0.125, 0.291], ["As", 0.385, 0.375, 0.291], ["As", 0.1151, 0.625, 0.291], ["As", 0.385, 0.875, 0.291], ["As", 0.6151, 0.125, 0.291], ["As", 0.885, 0.375, 0.291], ["As", 0.6151, 0.625, 0.291], ["As", 0.885, 0.875, 0.291], ["Ga", 0.0, 0.0, 0.2494], ["In", 0.25, 0.25, 0.2494], ["Ga", 0.0, 0.5, 0.2494], ["In", 0.25, 0.75, 0.2494], ["Ga", 0.5, 0.0, 0.2494], ["In", 0.75, 0.25, 0.2494], ["Ga", 0.5, 0.5, 0.2494], ["In", 0.75, 0.75, 0.2494], ["As", 0.1151, 0.375, 0.2078], ["As", 0.385, 0.125, 0.2078], ["As", 0.1151, 0.875, 0.2078], ["As", 0.385, 0.625, 0.2078], ["As", 0.6151, 0.375, 0.2078], ["As", 0.885, 0.125, 0.2078], ["As", 0.6151, 0.875, 0.2078], ["As", 0.885, 0.625, 0.2078], ["Ga", 0.0, 0.25, 0.1663], ["In", 0.25, 0.0, 0.1663], ["Ga", 0.0, 0.75, 0.1663], ["In", 0.25, 0.5, 0.1663], ["Ga", 0.5, 0.25, 0.1663], ["In", 0.75, 0.0, 0.1663], ["Ga", 0.5, 0.75, 0.1663], ["In", 0.75, 0.5, 0.1663], ["As", 0.1151, 0.125, 0.1247], ["As", 0.385, 0.375, 0.1247], ["As", 0.1151, 0.625, 0.1247], ["As", 0.385, 0.875, 0.1247], ["As", 0.6151, 0.125, 0.1247], ["As", 0.885, 0.375, 0.1247], ["As", 0.6151, 0.625, 0.1247], ["As", 0.885, 0.875, 0.1247], ["Ga", 0.9998, 0.9993, 0.0812], ["In", 0.2469, 0.2467, 0.0821], ["Ga", 0.9911, 0.4977, 0.0809], ["In", 0.2477, 0.7553, 0.0846], ["Ga", 0.4941, 0.0019, 0.0827], ["In", 0.7607, 0.2445, 0.0816], ["Ga", 0.5067, 0.4975, 0.086], ["In", 0.7522, 0.7469, 0.0805], ["As", 0.1032, 0.3625, 0.0416], ["As", 0.3596, 0.0989, 0.0407], ["As", 0.1148, 0.8682, 0.041], ["As", 0.3961, 0.6301, 0.0469], ["As", 0.612, 0.3716, 0.0463], ["As", 0.8891, 0.1167, 0.0363], ["As", 0.6169, 0.8863, 0.0398], ["As", 0.8683, 0.6086, 0.0373], ["Ga", 0.0349, 0.2123, 0.9879], ["In", 0.2644, 0.9333, 0.9874], ["Ga", 0.0108, 0.7244, 0.0021], ["In", 0.2377, 0.5181, 0.0151], ["Ga", 0.4735, 0.2479, 0.012], ["In", 0.699, 0.0487, 0.9948], ["Ga", 0.4813, 0.77, 0.0052], ["In", 0.7254, 0.4714, 0.9892], ["Si", 0.4735, 0.5949, 0.8987], ["N", 0.9212, 0.2716, 0.6578], ["Si", 0.9993, 0.4969, 0.6214], ["N", 0.1148, 0.6172, 0.9846], ["O", 0.6489, 0.4929, 0.8391], ["Si", 0.4456, 0.7864, 0.7943], ["N", 0.6201, 0.3845, 0.6052], ["Si", 0.9731, 0.1302, 0.6517], ["O", 0.6586, 0.283, 0.6927], ["B", 0.3609, 0.7413, 0.4788], ["N", 0.8595, 0.3764, 0.5208], ["N", 0.3852, 0.756, 0.7492], ["Si", 0.5066, 0.4342, 0.7494], ["B", 0.4301, 0.8224, 0.6176], ["O", 0.2633, 0.3283, 0.7397], ["N", 0.0407, 0.544, 0.9148], ["Si", 0.3593, 0.9797, 0.8156], ["N", 0.7621, 0.1002, 0.795], ["B", 0.2596, 0.1393, 0.9464], ["B", 0.421, 0.206, 0.8502], ["B", 0.1407, 0.0516, 0.8204], ["B", 0.3593, 0.8026, 0.8704], ["B", 0.4183, 0.091, 0.7023], ["O", 0.7316, 0.7729, 0.7628], ["B", 0.5865, 0.4637, 0.6332], ["N", 0.8127, 0.0021, 0.7316], ["N", 0.1492, 0.8989, 0.942], ["B", 0.5472, 0.2481, 0.701], ["Si", 0.5252, 0.3785, 0.495], ["N", 0.3011, 0.6401, 0.4803], ["O", 0.5773, 0.876, 0.7235], ["Si", 0.9158, 0.3283, 0.5606], ["B", 0.7876, 0.5597, 0.6425], ["Si", 0.0553, 0.8874, 0.5934], ["N", 0.4397, 0.4875, 0.8661], ["Si", 0.932, 0.064, 0.5658], ["B", 0.6936, 0.7322, 0.5333], ["N", 0.9527, 0.8215, 0.9639], ["B", 0.791, 0.0539, 0.762], ["B", 0.3551, 0.2695, 0.7268], ["Si", 0.1285, 0.4482, 0.5457], ["Si", 0.7145, 0.4064, 0.6997], ["N", 0.1046, 0.8133, 0.4863], ["N", 0.3613, 0.3454, 0.9206], ["B", 0.8338, 0.9642, 0.6951], ["Si", 0.7287, 0.6637, 0.9225], ["N", 0.515, 0.9008, 0.6394], ["N", 0.0226, 0.4152, 0.5799], ["Si", 0.2611, 0.3078, 0.6019], ["O", 0.5183, 0.1404, 0.6899], ["Si", 0.974, 0.3692, 0.6907], ["O", 0.339, 0.1561, 0.7199], ["Si", 0.0133, 0.9522, 0.8672], ["O", 0.4153, 0.5362, 0.7479], ["B", 0.6145, 0.1985, 0.8747], ["N", 0.4773, 0.5082, 0.472], ["O", 0.874, 0.3645, 0.9009], ["Si", 0.805, 0.8736, 0.5814], ["Si", 0.3301, 0.3915, 0.8763], ["B", 0.7075, 0.0925, 0.8257], ["O", 0.4738, 0.0316, 0.461], ["Si", 0.6665, 0.0756, 0.5541], ["N", 0.3976, 0.8747, 0.581], ["B", 0.0268, 0.8908, 0.9416], ["Si", 0.2009, 0.5013, 0.6664], ["B", 0.6999, 0.2948, 0.5919], ["O", 0.1136, 0.1357, 0.6541], ["N", 0.7123, 0.8614, 0.6188], ["N", 0.1796, 0.4516, 0.9454], ["N", 0.5136, 0.3848, 0.7922], ["B", 0.6375, 0.5758, 0.6975], ["Si", 0.5792, 0.1303, 0.4739], ["B", 0.6069, 0.9198, 0.6142], ["Si", 0.4443, 0.8905, 0.7351], ["B", 0.3436, 0.4031, 0.5366], ["O", 0.5238, 0.26, 0.4718], ["N", 0.8046, 0.5556, 0.9397], ["N", 0.3665, 0.3742, 0.9903], ["Si", 0.8783, 0.2831, 0.9386], ["N", 0.8216, 0.2906, 0.5951], ["N", 0.6778, 0.5135, 0.6613], ["B", 0.1417, 0.4737, 0.9067], ["N", 0.5682, 0.7097, 0.8078], ["B", 0.1597, 0.1319, 0.4694], ["N", 0.366, 0.8323, 0.8328], ["N", 0.9301, 0.8298, 0.6072], ["O", 0.3297, 0.28, 0.8483], ["O", 0.2343, 0.9031, 0.5357], ["N", 0.4022, 0.0783, 0.8528], ["O", 0.1286, 0.8726, 0.8739], ["O", 0.3373, 0.845, 0.6463], ["N", 0.0121, 0.9495, 0.5496], ["Si", 0.6412, 0.6299, 0.8439], ["B", 0.3902, 0.3875, 0.635], ["B", 0.1493, 0.6763, 0.6142], ["Si", 0.6344, 0.2653, 0.9506], ["N", 0.586, 0.3982, 0.9532], ["Si", 0.3569, 0.6319, 0.7226], ["O", 0.6648, 0.2247, 0.9078], ["O", 0.6315, 0.1179, 0.4297], ["B", 0.4764, 0.9386, 0.5597], ["N", 0.1339, 0.085, 0.5062], ["Si", 0.1182, 0.195, 0.5396], ["O", 0.7152, 0.7619, 0.9563], ["B", 0.7666, 0.7966, 0.6489], ["O", 0.97, 0.1931, 0.5455], ["B", 0.1233, 0.1015, 0.6135], ["O", 0.5368, 0.9719, 0.9021], ["Si", 0.1398, 0.3015, 0.7599], ["O", 0.4408, 0.5581, 0.9419], ["N", 0.1872, 0.2146, 0.9631], ["O", 0.9511, 0.383, 0.9624], ["O", 0.9125, 0.8792, 0.8453], ["Si", 0.2631, 0.3395, 0.9566], ["O", 0.4568, 0.704, 0.6128], ["N", 0.078, 0.6606, 0.4455], ["N", 0.0605, 0.4606, 0.665], ["Si", 0.2574, 0.8867, 0.5813], ["N", 0.9912, 0.0863, 0.6072], ["N", 0.6554, 0.628, 0.4412], ["Si", 0.1464, 0.661, 0.4921], ["B", 0.8943, 0.0452, 0.9345], ["O", 0.8491, 0.4144, 0.7085], ["N", 0.394, 0.8177, 0.9657], ["N", 0.7825, 0.7881, 0.545], ["B", 0.7606, 0.4072, 0.51], ["Si", 0.7996, 0.8133, 0.8567], ["N", 0.3009, 0.4246, 0.4961], ["N", 0.3217, 0.8893, 0.8996], ["O", 0.4182, 0.6593, 0.6829], ["N", 0.262, 0.412, 0.5661], ["N", 0.1265, 0.3236, 0.5176], ["Si", 0.1158, 0.9387, 0.5164], ["N", 0.9651, 0.963, 0.9133], ["B", 0.9278, 0.7125, 0.6206], ["Si", 0.9176, 0.4774, 0.9259], ["O", 0.7656, 0.2899, 0.9661], ["Si", 0.4488, 0.4218, 0.9517], ["O", 0.4534, 0.9703, 0.5224], ["B", 0.439, 0.9434, 0.4864], ["N", 0.5741, 0.1687, 0.9788], ["O", 0.0467, 0.3187, 0.7252], ["N", 0.4538, 0.935, 0.7812], ["N", 0.347, 0.0825, 0.9348], ["N", 0.652, 0.0886, 0.8595], ["Si", 0.6907, 0.8045, 0.7195], ["N", 0.2297, 0.2353, 0.4657], ["N", 0.5808, 0.975, 0.5766], ["N", 0.1102, 0.572, 0.5243], ["N", 0.5307, 0.2641, 0.8555], ["N", 0.4639, 0.4858, 0.6382], ["B", 0.8615, 0.3385, 0.6305], ["N", 0.1616, 0.7801, 0.5935], ["N", 0.7901, 0.9894, 0.9466], ["N", 0.236, 0.033, 0.8016], ["N", 0.935, 0.8452, 0.4402], ["N", 0.6145, 0.6415, 0.8926], ["N", 0.0475, 0.0643, 0.841], ["N", 0.8187, 0.6785, 0.6386], ["N", 0.027, 0.6385, 0.6174], ["N", 0.3955, 0.9709, 0.6987], ["Si", 0.5179, 0.306, 0.5801], ["N", 0.66, 0.0916, 0.5075], ["N", 0.7981, 0.0207, 0.5681], ["Si", 0.5362, 0.4082, 0.8366], ["B", 0.377, 0.7987, 0.9274], ["N", 0.1678, 0.9815, 0.6048], ["N", 0.8601, 0.467, 0.6319], ["N", 0.2715, 0.3837, 0.6462], ["O", 0.8208, 0.7596, 0.9006], ["N", 0.6587, 0.4415, 0.4962], ["N", 0.4068, 0.2881, 0.61], ["B", 0.1044, 0.5479, 0.9534], ["N", 0.4617, 0.3659, 0.5387], ["Si", 0.3905, 0.6183, 0.6397], ["O", 0.6485, 0.6865, 0.6995], ["B", 0.2172, 0.3293, 0.49], ["N", 0.6273, 0.4896, 0.7264], ["B", 0.6861, 0.7366, 0.7953], ["O", 0.2401, 0.5622, 0.7069], ["B", 0.194, 0.8899, 0.9054], ["B", 0.3554, 0.5246, 0.4816], ["Si", 0.6122, 0.5831, 0.4848], ["O", 0.8992, 0.0311, 0.6715], ["N", 0.9387, 0.1576, 0.9438], ["B", 0.6262, 0.9815, 0.8772], ["N", 0.785, 0.8514, 0.686], ["N", 0.1756, 0.196, 0.5856], ["N", 0.124, 0.0807, 0.4345], ["B", 0.4179, 0.9134, 0.663], ["N", 0.2385, 0.6074, 0.6331], ["N", 0.6067, 0.6729, 0.5196], ["Si", 0.4041, 0.017, 0.8971], ["N", 0.3978, 0.8408, 0.4694], ["N", 0.7589, 0.7052, 0.8287], ["B", 0.0239, 0.7807, 0.4569], ["N", 0.4664, 0.3194, 0.7203], ["N", 0.3946, 0.7169, 0.8967], ["N", 0.6304, 0.2115, 0.5732], ["O", 0.6874, 0.8896, 0.8658], ["Si", 0.8237, 0.8482, 0.944], ["O", 0.2011, 0.447, 0.8751]]}, "definitions": "The barrier for holes is the channel's valence edge less the insulator's, and that for electrons is the insulator's conduction edge less the channel's. By our own rule, the glass's valence edge passes over one filled level for every 20 anions, which in oxides usually puts it 0.2 to 0.7 eV under the highest, and with nitrogen can put it further. Its conduction edge passes over up to as many empty levels that are spread over fewer than ten atoms.", "notes_on_the_results": {"why_null": "Most of this design's stacks have no gap, so charge can cross their interfaces and pin the line-up. The mean barriers are left null, as are those of each stack with no gap."}, "run_times": ["r²SCAN and HSE06 on the channel's crystal in our DFT code (8 atoms): 279 s on 16 vCPUs (AMD EPYC).", "melt, quench and vibrations of the glass with PET-MAD, 6 runs (138 atoms): 3,521 to 3,657 s each on 4 vCPUs (AMD EPYC).", "r²SCAN relaxation of the glass in our DFT code, with no result, 2 runs: 239 to 408 s each on 16 vCPUs (AMD EPYC, Intel Xeon).", "r²SCAN relaxation of the glass in our DFT code, 4 runs (138 atoms): 131 to 384 s each on 16 vCPUs (AMD EPYC, Intel Xeon).", "levels of the glass in our DFT code, once with HSE06 and twice with dielectric-dependent PBE0, 4 runs (138 atoms): 196 to 480 s each on 16 vCPUs (AMD EPYC, Intel Xeon).", "melt and quench of the insulator on the channel with PET-MAD, 10 runs (290 atoms): 763 to 4,277 s each on 16 vCPUs (AMD EPYC, Intel Xeon).", "r²SCAN relaxation of the stack in our DFT code, 10 runs (290 atoms): 291 to 980 s each on 16 vCPUs (AMD EPYC, Intel Xeon)."]}